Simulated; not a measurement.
{"formula": "Rb4H4Te2O10·10H2O", "space_group": "P-1", "property": "orbital make-up of the electronic states", "method": {"name": "r²SCAN, with Löwdin's projections of the states", "program": "our DFT code", "known_error": "In our tests on 61 crystals, our DFT code and VASP agreed within 0.05 eV on a centre and 1 point on a share nine times in ten, but another choice of orbitals often changes a share by 10 to 60% of itself, and typically moves a centre by 0.1 eV, or by 0.3 for an early metal's d and 0.7 for a metal's p."}, "notes": ["Our DFT code projects the states on free atoms' orbitals, made orthogonal by Löwdin's method, and our own script averages over energy, so counts and shares are approximate.", "A shell's centre is the mean energy of the middle 80% of its filled states, over all its element's atoms, and its marks are the means around their 10% and 90% points. Its count includes its share of the bonds, so a formally empty shell has one too.", "What a shell has below the lowest energy that is counted, as in the 2s bands of N, O and F, is left out, so its count can be short.", "Energies are from the valence-band top, and states are counted down to −12 eV, or −17 for Rb 4p and Te 5s. A shell may have gaps between its marks, so its centre is a mean and needn't be a level. Weight in a distant band can pull a mark far out, and the centre too.", "The shares of the highest filled and the lowest empty state are means over any states that are degenerate with them. Those within 0.3 eV can differ, since a flatter band nearby can outweigh that state.", "The rest of the states lies in shells that aren't named, such as most elements' outer s, or in no orbital, as between the atoms. Most metals' empty p shells aren't projected on, so their neighbours' counts and shares take in part of that weight.", "These states are calculated without spin–orbit coupling, which would split Rb 4p and Te 5p.", "The remaining notes are on the crystal's structure and ground state.", "The gap in r²SCAN is typically 20 to 30% too narrow, by our tests."], "values": {"filled_shells": {"Rb 4p": {"electrons_per_atom": 6.0, "centre_eV": -8.24, "lower_mark_eV": -8.5, "upper_mark_eV": -7.9}, "H 1s": {"electrons_per_atom": 0.4, "centre_eV": -6.12, "lower_mark_eV": -7.3, "upper_mark_eV": -3.3}, "Te 5s": {"electrons_per_atom": 0.7, "centre_eV": -9.28, "lower_mark_eV": -10.1, "upper_mark_eV": -6.9}, "Te 5p": {"electrons_per_atom": 1.3, "centre_eV": -4.95, "lower_mark_eV": -6.8, "upper_mark_eV": -2.7}, "O 2p": {"electrons_per_atom": 5.0, "centre_eV": -2.49, "lower_mark_eV": -6.6, "upper_mark_eV": -0.4}}, "shares_within_0.3_eV_of_the_valence_band_top_percent": {"O 2p": 98, "the rest": 2}, "shares_within_0.3_eV_of_the_conduction_band_bottom_percent": {"O 2p": 41, "Te 5s": 28, "H 1s": 6, "the rest": 25}, "shares_of_the_highest_filled_state_percent": {"O 2p": 98, "the rest": 1}, "shares_of_the_lowest_empty_state_percent": {"O 2p": 34, "Te 5s": 25, "H 1s": 7, "the rest": 34}}, "structure": {"cell": {"a": 7.071, "b": 8.3, "c": 9.348, "alpha": 101.89, "beta": 98.27, "gamma": 94.76}, "sites": [["Rb", "2i", 0.0564, 0.0434, 0.2056], ["Rb", "2i", 0.4406, 0.6328, 0.7095], ["H", "2i", 0.0047, 0.5579, 0.1834], ["H", "2i", 0.086, 0.8568, 0.5012], ["H", "2i", 0.0974, 0.4525, 0.3734], ["H", "2i", 0.1079, 0.3553, 0.696], ["H", "2i", 0.1781, 0.3326, 0.4739], ["H", "2i", 0.2089, 0.3654, 0.032], ["H", "2i", 0.2111, 0.6594, 0.0202], ["H", "2i", 0.2811, 0.2073, 0.9425], ["H", "2i", 0.3086, 0.642, 0.1752], ["H", "2i", 0.3329, 0.9345, 0.9133], ["H", "2i", 0.3612, 0.736, 0.41], ["H", "2i", 0.4103, 0.8862, 0.0624], ["Te", "2i", 0.368, 0.0718, 0.6105], ["O", "2i", 0.0797, 0.4648, 0.7473], ["O", "2i", 0.1486, 0.1772, 0.5803], ["O", "2i", 0.2091, 0.5877, 0.0903], ["O", "2i", 0.2142, 0.4113, 0.4147], ["O", "2i", 0.2176, 0.8497, 0.5513], ["O", "2i", 0.2157, 0.2474, 0.0266], ["O", "2i", 0.2983, 0.8649, 0.9816], ["O", "2i", 0.3812, 0.0749, 0.8107], ["O", "2i", 0.4048, 0.0526, 0.3997], ["O", "2i", 0.4578, 0.7175, 0.3448]], "relaxed_in": "r²SCAN", "starting_structure": "a calculated one from the Materials Project"}, "ground_state": {"method": "r²SCAN", "program": "our DFT code", "energy_above_hull_meV_per_atom": 0, "magnetic_order": "none"}, "notes_on_the_results": {"notes": ["The highest energy at which Rb 4p holds most of the states is −7.96 eV, and the next band begins 0.70 eV above that."]}, "run_times": {"this_property": ["Our DFT code, r²SCAN single point with density of states (50 atoms, 36 k-points, 336-point k-mesh for the density of states): 2.1 min on 16 vCPUs (AMD EPYC)."]}}